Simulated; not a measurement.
{"formula": "Hf2ON2", "space_group": "P2_1/m", "property": "band gap under pressure", "method": {"name": "r²SCAN, from cells of slightly less and more volume with the shape and atoms relaxed, at 0 K", "program": "dft", "known_error": "In our tests of r²SCAN on nine mostly stiff crystals without moments, the gap's dE/d ln V was on average 1.0 eV from the measured one and its dE/dP 7 meV per GPa, though a soft crystal's error per GPa can be many times that."}, "notes": ["The slopes leave out spin–orbit coupling, which can change them.", "The remaining notes are on the crystal's structure and ground state.", "The gap in r²SCAN is typically 20 to 30% too narrow, by our tests."], "structure": {"cell": {"a": 4.255, "b": 3.427, "c": 8.664, "beta": 100.37}, "sites": [["Hf", "2e", 0.122, 0.25, 0.1706], ["Hf", "2e", 0.2896, 0.25, 0.6067], ["O", "2e", 0.8151, 0.25, 0.9378], ["N", "2e", 0.6679, 0.25, 0.2508], ["N", "2e", 0.7846, 0.25, 0.5963]], "relaxed_in": "r²SCAN", "starting_structure": "a calculated one from the Materials Project"}, "values": {"gap_slope_with_pressure_meV_per_GPa": -18.5, "gap_slope_with_log_volume_eV": 3.19, "least_direct_gap_slope_with_log_volume_eV": 3.81, "hydrostatic_bulk_modulus_GPa": 173}, "ground_state": {"method": "r²SCAN", "program": "dft", "energy_above_hull_meV_per_atom": 105, "band_gap_eV": 1.58, "band_gap_with_spin_orbit_eV": 1.58, "magnetic_order": "none"}, "notes_on_the_results": {"notes": ["With 2% less and more volume (steps of 0.02 in ln V), and the shape and atoms relaxed, the pressure changes by +3.63 and −3.28 GPa, which is a bulk modulus of 173 GPa. Each 1% of volume changes a by 0.09%, b by 0.39% and c by 0.52%, and the angles too.", "The r²SCAN gap changes by −62 meV when squeezed and by +66 meV when stretched, so dE/d ln V is 3.19 eV and dE/dP is −18.5 meV per GPa.", "The least direct gap changes by −77 meV when squeezed and by +75 meV when stretched, so its dE/d ln V is 3.81 eV and its dE/dP is −22.1 meV per GPa.", "The remaining notes are on the crystal's structure and ground state.", "The crystal lies 105 meV per atom above another structure of this formula, one from the Materials Project in space group P1."]}, "run_times": {"this_property": ["r²SCAN relaxation in a fixed cell, 7 runs (10 atoms, 324 k-points): from 17 s (3 steps) to 35 s (5 steps) on 16 vCPUs (Intel Xeon), summing to 2.8 min.", "r²SCAN single point with band energies, 3 runs (10 atoms, 80 k-points, bands at 91 k-points): 19 s each on 4 vCPUs (Intel Xeon), summing to 57 s.", "Together these used 49 vCPU-minutes."]}}